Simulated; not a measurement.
{"material": "amorphous Sn₀.₉Zr₀.₁O₂ on AlGaAs₂", "family": "amorphous insulators on silicon, germanium and other cubic channels", "design": {"channel": "AlGaAs2", "host": "Sn", "guest": "Zr", "share": 0.1, "nitrogen": 0}, "what": "one periodic stack of amorphous Sn₀.₉Zr₀.₁O₂ and AlGaAs₂(001), with two interfaces", "formula": "Al24Ga24Sn41Zr5As40O104", "method": "A stack is periodic, with two abrupt interfaces on AlGaAs₂(001), and has no native oxide, interlayer, hydrogen or fixed charge. Both of the channel's faces end in Al and Ga. The insulator has just enough extra anions to take the electrons of the faces' cut bonds. The channel is an unstrained, ordered cell of eight atoms, and not a random alloy. The insulator was melted and quenched between the faces by the learned potential PET-MAD, with every mass set to 25 u, under restraints that keep the channel whole, its back bonds free of anions, the anions apart and the film unpolarised. Then r²SCAN relaxed it for up to about eight steps at one k-point, with the channel's inner planes held, and lined up the two sides by the potentials at their atoms. The insulator's edges are medians over 6 cells of the glass alone, which PET-MAD quenched and r²SCAN relaxed. They are from PBE0 with 1/ε∞ of exact exchange, in one snapshot of PET-MAD's zero-point and 300 K vibrations. The channel's edges are HSE06's at r²SCAN's lattice, with the valence edge raised as spin–orbit coupling raises r²SCAN's. The code is our DFT code, but for the channel's lattice and spin–orbit shift and the glass's ε∞, which are VASP's.", "check_against_measurements": {"summary": "This method failed its check, against internal photoemission from one group on 12 channels and photoemission from seven groups on silicon. Between channels, a change in the insulator's conduction edge over the channel's valence edge was 0.68 eV off (root mean square), where 0.5 was allowed and predicting no change gives 0.70. A change of insulator was 0.69 eV off for electrons, against 0.64, and 0.87 for holes, against 0.92. Without silica, both were about twice as far off as predicting no change. Against internal photoemission, the conduction edges of insulators other than silica lay 0.5 eV too low on silicon, on average, and 0.5 eV too high on germanium. Barriers for holes were 0.7 eV too high on average, and Al₂O₃'s and HfO₂'s on silicon 0.9 to 2.3 eV too high. Nine of the alloy channels weren't compared, SiGe among them. The channel's gap, which the barrier for electrons subtracts, is unchecked, as are the density, the permittivity and the bonds.", "properties": {}}, "caveats": ["The potential feels no long-range field, and it sets where the ions near the interface end up, and so the interface's dipole. Melting eight pairs again in r²SCAN moved their mean barriers by up to 0.7 eV, and the standard errors leave that out.", "A stack has a gap if r²SCAN gives it over 0.3 eV at its one k-point. The others are averaged in, and the mean is unsound if they are the majority.", "By our own rule, a cell is partly crystallised if its cations' strongest Bragg peak is over half a perfect crystal's. Glassy ones have 0.15 to 0.4 of it, and some lie between.", "The hybrid's gaps of these glasses can miss those of real films by about 2 eV either way. Silica's is 9.9 eV against a measured 8.9 (Afanas'ev and Stesmans, 2000)."], "this_stack": {"electron_barrier_ev": null, "hole_barrier_ev": null, "r2scan_gap_at_one_k_point_ev": 0.077}, "mean_of_all_stacks": {"electron_barrier_ev": null, "hole_barrier_ev": null, "percent_with_a_gap": 0.0}, "partly_crystallised": false, "strongest_bragg_peak_of_the_cations": 0.209, "mean_atom_of_the_channel_faces": {"bonds_to_insulator_anions": 2.25, "bonds_to_insulator_cations": 0.062, "bonds_along_the_face": 0.0, "share_with_under_four_bonds": 0.0}, "largest_force_left_ev_angstrom": 0.1, "quench_ps": 13.8, "structure_from_learned_potential": {"lattice_angstrom": [[11.347, 0.0, 0.0], [0.0, 11.347, 0.0], [0.0, 0.0, 32.036]], "sites_fractional": [["Al", 0.0255, 0.0568, 0.4579], ["Ga", 0.2317, 0.2442, 0.4312], ["Al", 0.9475, 0.5111, 0.4707], ["Ga", 0.2815, 0.7714, 0.4445], ["Al", 0.4791, 0.9794, 0.464], ["Ga", 0.7605, 0.2819, 0.443], ["Al", 0.5165, 0.5418, 0.4425], ["Ga", 0.7319, 0.7463, 0.4317], ["As", 0.1102, 0.3863, 0.3966], ["As", 0.3839, 0.1141, 0.4019], ["As", 0.1233, 0.8889, 0.4084], ["As", 0.3765, 0.6335, 0.3941], ["As", 0.6138, 0.3827, 0.4], ["As", 0.8802, 0.1342, 0.4027], ["As", 0.6091, 0.8894, 0.3987], ["As", 0.8864, 0.6227, 0.403], ["Al", 0.0003, 0.2521, 0.354], ["Ga", 0.2505, 0.9993, 0.3574], ["Al", 0.007, 0.7547, 0.359], ["Ga", 0.2472, 0.4972, 0.3542], ["Al", 0.4977, 0.2463, 0.3561], ["Ga", 0.7519, 0.0034, 0.3573], ["Al", 0.5038, 0.7562, 0.3525], ["Ga", 0.7535, 0.5019, 0.3567], ["As", 0.1246, 0.125, 0.3099], ["As", 0.3754, 0.375, 0.3099], ["As", 0.1246, 0.625, 0.3099], ["As", 0.3754, 0.875, 0.3099], ["As", 0.6246, 0.125, 0.3099], ["As", 0.8754, 0.375, 0.3099], ["As", 0.6246, 0.625, 0.3099], ["As", 0.8754, 0.875, 0.3099], ["Al", 0.0, 0.0, 0.2657], ["Ga", 0.25, 0.25, 0.2657], ["Al", 0.0, 0.5, 0.2657], ["Ga", 0.25, 0.75, 0.2657], ["Al", 0.5, 0.0, 0.2657], ["Ga", 0.75, 0.25, 0.2657], ["Al", 0.5, 0.5, 0.2657], ["Ga", 0.75, 0.75, 0.2657], ["As", 0.1246, 0.375, 0.2214], ["As", 0.3754, 0.125, 0.2214], ["As", 0.1246, 0.875, 0.2214], ["As", 0.3754, 0.625, 0.2214], ["As", 0.6246, 0.375, 0.2214], ["As", 0.8754, 0.125, 0.2214], ["As", 0.6246, 0.875, 0.2214], ["As", 0.8754, 0.625, 0.2214], ["Al", 0.0, 0.25, 0.1771], ["Ga", 0.25, 0.0, 0.1771], ["Al", 0.0, 0.75, 0.1771], ["Ga", 0.25, 0.5, 0.1771], ["Al", 0.5, 0.25, 0.1771], ["Ga", 0.75, 0.0, 0.1771], ["Al", 0.5, 0.75, 0.1771], ["Ga", 0.75, 0.5, 0.1771], ["As", 0.1246, 0.125, 0.1328], ["As", 0.3754, 0.375, 0.1328], ["As", 0.1246, 0.625, 0.1328], ["As", 0.3754, 0.875, 0.1328], ["As", 0.6246, 0.125, 0.1328], ["As", 0.8754, 0.375, 0.1328], ["As", 0.6246, 0.625, 0.1328], ["As", 0.8754, 0.875, 0.1328], ["Al", 0.0044, 0.993, 0.0862], ["Ga", 0.2551, 0.2453, 0.0888], ["Al", 0.001, 0.4986, 0.0903], ["Ga", 0.2449, 0.7568, 0.0869], ["Al", 0.5046, 0.9929, 0.0873], ["Ga", 0.7422, 0.256, 0.0872], ["Al", 0.5049, 0.4962, 0.0853], ["Ga", 0.7513, 0.7479, 0.0854], ["As", 0.1213, 0.3662, 0.048], ["As", 0.3839, 0.1217, 0.0454], ["As", 0.1339, 0.8813, 0.039], ["As", 0.3694, 0.6247, 0.0443], ["As", 0.6223, 0.3703, 0.0379], ["As", 0.8659, 0.1193, 0.0471], ["As", 0.6171, 0.8651, 0.0362], ["As", 0.8828, 0.6201, 0.0455], ["Al", 0.9843, 0.2507, 0.0048], ["Ga", 0.2988, 0.9985, 0.986], ["Al", 0.0163, 0.7335, 0.9997], ["Ga", 0.2147, 0.5174, 0.0062], ["Al", 0.4906, 0.2229, 0.9869], ["Ga", 0.7208, 0.03, 0.9997], ["Al", 0.4744, 0.7405, 0.9908], ["Ga", 0.7902, 0.4676, 0.9996], ["Sn", 0.1384, 0.0781, 0.8914], ["Sn", 0.0797, 0.9992, 0.745], ["Sn", 0.9696, 0.6312, 0.6208], ["O", 0.5547, 0.6621, 0.78], ["Sn", 0.9255, 0.935, 0.6128], ["O", 0.636, 0.3533, 0.813], ["O", 0.2564, 0.6039, 0.733], ["O", 0.9041, 0.3629, 0.9822], ["O", 0.9502, 0.675, 0.8242], ["O", 0.0936, 0.498, 0.4819], ["Zr", 0.3372, 0.9522, 0.8218], ["O", 0.2708, 0.3572, 0.7172], ["Sn", 0.1365, 0.2976, 0.679], ["O", 0.4489, 0.255, 0.5557], ["O", 0.8406, 0.8622, 0.5651], ["O", 0.6964, 0.784, 0.9068], ["O", 0.0126, 0.3604, 0.7172], ["Sn", 0.1097, 0.6911, 0.715], ["O", 0.3487, 0.7876, 0.583], ["Sn", 0.0733, 0.7988, 0.835], ["O", 0.3975, 0.2705, 0.7993], ["O", 0.1196, 0.7388, 0.894], ["O", 0.457, 0.6999, 0.7012], ["O", 0.9846, 0.4757, 0.9077], ["O", 0.0754, 0.3818, 0.6266], ["Sn", 0.7782, 0.9547, 0.5178], ["O", 0.4307, 0.5423, 0.4872], ["O", 0.4325, 0.8554, 0.7747], ["O", 0.1775, 0.0954, 0.5609], ["Sn", 0.2984, 0.1966, 0.7526], ["O", 0.5388, 0.5442, 0.8801], ["O", 0.6234, 0.0159, 0.4874], ["O", 0.7656, 0.7969, 0.4875], ["Sn", 0.7992, 0.3883, 0.5361], ["Sn", 0.2194, 0.0156, 0.6183], ["O", 0.5757, 0.1553, 0.6377], ["O", 0.3134, 0.0961, 0.8646], ["O", 0.4189, 0.1408, 0.7126], ["O", 0.9194, 0.8905, 0.8639], ["O", 0.4618, 0.3394, 0.9502], ["O", 0.9757, 0.1099, 0.7873], ["Zr", 0.142, 0.5624, 0.914], ["O", 0.2308, 0.773, 0.8029], ["Sn", 0.3709, 0.6877, 0.7727], ["O", 0.8809, 0.774, 0.643], ["O", 0.7871, 0.2785, 0.9139], ["O", 0.1615, 0.9426, 0.8512], ["Zr", 0.9256, 0.5023, 0.8476], ["O", 0.9463, 0.6482, 0.7329], ["O", 0.5443, 0.8771, 0.6356], ["O", 0.8513, 0.5175, 0.6049], ["O", 0.7493, 0.5671, 0.767], ["O", 0.6869, 0.2723, 0.4992], ["O", 0.4027, 0.8482, 0.4755], ["O", 0.0931, 0.8967, 0.6171], ["O", 0.5264, 0.6265, 0.9567], ["Sn", 0.3669, 0.4897, 0.69], ["O", 0.7917, 0.2255, 0.6726], ["O", 0.9195, 0.1117, 0.5979], ["O", 0.1459, 0.1601, 0.7205], ["Sn", 0.6893, 0.4835, 0.6232], ["Sn", 0.7009, 0.8248, 0.6604], ["O", 0.1477, 0.5092, 0.8516], ["O", 0.7174, 0.0931, 0.8508], ["O", 0.6207, 0.1429, 0.972], ["O", 0.3225, 0.5375, 0.555], ["Sn", 0.852, 0.0085, 0.8204], ["O", 0.3771, 0.8466, 0.9682], ["Sn", 0.2115, 0.4883, 0.6007], ["Sn", 0.7006, 0.65, 0.5188], ["O", 0.3819, 0.1284, 0.9571], ["O", 0.3652, 0.3868, 0.8779], ["Zr", 0.6019, 0.9189, 0.7657], ["Sn", 0.4075, 0.7584, 0.6409], ["Sn", 0.999, 0.2887, 0.7879], ["O", 0.3911, 0.5333, 0.807], ["O", 0.8608, 0.3822, 0.4702], ["O", 0.1111, 0.6261, 0.9777], ["O", 0.9412, 0.0188, 0.7071], ["O", 0.5655, 0.737, 0.5415], ["Sn", 0.5916, 0.5208, 0.818], ["Sn", 0.8439, 0.864, 0.9185], ["Zr", 0.9597, 0.2824, 0.9146], ["Sn", 0.5744, 0.1586, 0.5251], ["O", 0.5067, 0.4744, 0.7252], ["O", 0.0931, 0.6041, 0.5798], ["Sn", 0.2832, 0.8164, 0.9128], ["O", 0.9658, 0.465, 0.7865], ["O", 0.9705, 0.1143, 0.8819], ["Sn", 0.6187, 0.6085, 0.7161], ["Sn", 0.2567, 0.4952, 0.498], ["O", 0.03, 0.1807, 0.9603], ["Sn", 0.6862, 0.1435, 0.9113], ["O", 0.8341, 0.2901, 0.7579], ["O", 0.779, 0.5575, 0.9529], ["O", 0.1515, 0.1438, 0.4719], ["O", 0.7484, 0.4939, 0.6882], ["O", 0.1753, 0.2926, 0.7946], ["Sn", 0.7489, 0.1534, 0.6181], ["O", 0.3068, 0.3681, 0.6391], ["Sn", 0.359, 0.2261, 0.9055], ["O", 0.6656, 0.5052, 0.5547], ["Sn", 0.0544, 0.2369, 0.5844], ["O", 0.7741, 0.9803, 0.6433], ["Sn", 0.557, 0.2014, 0.8212], ["O", 0.7728, 0.009, 0.9422], ["O", 0.1781, 0.2485, 0.9018], ["O", 0.6414, 0.6216, 0.4587], ["O", 0.0804, 0.5931, 0.6664], ["Sn", 0.8432, 0.7304, 0.7747], ["O", 0.9494, 0.3084, 0.5439], ["O", 0.1985, 0.3299, 0.5577], ["O", 0.6366, 0.6544, 0.6484], ["O", 0.3172, 0.5977, 0.6427], ["O", 0.3138, 0.6407, 0.9119], ["O", 0.2347, 0.0367, 0.7764], ["O", 0.6005, 0.9646, 0.7066], ["O", 0.6947, 0.0764, 0.5612], ["O", 0.2542, 0.4611, 0.9525], ["Sn", 0.8697, 0.4603, 0.732], ["Sn", 0.3968, 0.7042, 0.5308], ["Sn", 0.2788, 0.1972, 0.5229], ["O", 0.2018, 0.9653, 0.9371], ["O", 0.7228, 0.3155, 0.592], ["O", 0.5323, 0.1941, 0.8838], ["O", 0.742, 0.8524, 0.8024], ["O", 0.5066, 0.0427, 0.8023], ["O", 0.3251, 0.9156, 0.6583], ["Sn", 0.4717, 0.0288, 0.6684], ["O", 0.9493, 0.3245, 0.8474], ["O", 0.714, 0.7691, 0.7224], ["Sn", 0.4183, 0.5011, 0.9266], ["O", 0.922, 0.0215, 0.4947], ["O", 0.8573, 0.5646, 0.5136], ["Sn", 0.4523, 0.2749, 0.6183], ["O", 0.1443, 0.8561, 0.7162], ["O", 0.3939, 0.8543, 0.869], ["Sn", 0.8265, 0.1404, 0.7233], ["O", 0.302, 0.3258, 0.4787], ["O", 0.2518, 0.6838, 0.4935], ["O", 0.9389, 0.8122, 0.9633], ["O", 0.7373, 0.0582, 0.7691], ["Sn", 0.6731, 0.6144, 0.912], ["O", 0.366, 0.115, 0.6232], ["O", 0.4178, 0.0933, 0.5007], ["O", 0.1245, 0.1597, 0.6378], ["O", 0.5284, 0.4248, 0.6373], ["O", 0.7504, 0.5541, 0.8549], ["Sn", 0.2761, 0.4102, 0.8249], ["O", 0.9771, 0.8793, 0.7848]]}, "structure_after_r2scan": {"lattice_angstrom": [[11.347, 0.0, 0.0], [0.0, 11.347, 0.0], [0.0, 0.0, 32.036]], "sites_fractional": [["Al", 0.0308, 0.0563, 0.4578], ["Ga", 0.2377, 0.2435, 0.4323], ["Al", 0.9528, 0.5125, 0.4698], ["Ga", 0.2814, 0.7738, 0.4437], ["Al", 0.4836, 0.9792, 0.4623], ["Ga", 0.7642, 0.2819, 0.4425], ["Al", 0.5236, 0.5422, 0.4407], ["Ga", 0.7379, 0.7458, 0.4294], ["As", 0.1202, 0.38, 0.3948], ["As", 0.3867, 0.114, 0.4017], ["As", 0.1254, 0.8908, 0.4088], ["As", 0.3771, 0.6346, 0.3948], ["As", 0.6177, 0.3814, 0.3999], ["As", 0.8817, 0.1333, 0.4037], ["As", 0.6125, 0.8884, 0.398], ["As", 0.8913, 0.6204, 0.4016], ["Al", 0.9969, 0.2504, 0.3537], ["Ga", 0.251, 0.9999, 0.3569], ["Al", 0.0088, 0.7567, 0.3582], ["Ga", 0.251, 0.5023, 0.3534], ["Al", 0.4993, 0.2478, 0.3556], ["Ga", 0.7534, 0.0047, 0.3564], ["Al", 0.5037, 0.7561, 0.3521], ["Ga", 0.7541, 0.5022, 0.3559], ["As", 0.1246, 0.125, 0.3099], ["As", 0.3754, 0.375, 0.3099], ["As", 0.1246, 0.625, 0.3099], ["As", 0.3754, 0.875, 0.3099], ["As", 0.6246, 0.125, 0.3099], ["As", 0.8754, 0.375, 0.3099], ["As", 0.6246, 0.625, 0.3099], ["As", 0.8754, 0.875, 0.3099], ["Al", 0.0, 0.0, 0.2657], ["Ga", 0.25, 0.25, 0.2657], ["Al", 0.0, 0.5, 0.2657], ["Ga", 0.25, 0.75, 0.2657], ["Al", 0.5, 0.0, 0.2657], ["Ga", 0.75, 0.25, 0.2657], ["Al", 0.5, 0.5, 0.2657], ["Ga", 0.75, 0.75, 0.2657], ["As", 0.1246, 0.375, 0.2214], ["As", 0.3754, 0.125, 0.2214], ["As", 0.1246, 0.875, 0.2214], ["As", 0.3754, 0.625, 0.2214], ["As", 0.6246, 0.375, 0.2214], ["As", 0.8754, 0.125, 0.2214], ["As", 0.6246, 0.875, 0.2214], ["As", 0.8754, 0.625, 0.2214], ["Al", 0.0, 0.25, 0.1771], ["Ga", 0.25, 0.0, 0.1771], ["Al", 0.0, 0.75, 0.1771], ["Ga", 0.25, 0.5, 0.1771], ["Al", 0.5, 0.25, 0.1771], ["Ga", 0.75, 0.0, 0.1771], ["Al", 0.5, 0.75, 0.1771], ["Ga", 0.75, 0.5, 0.1771], ["As", 0.1246, 0.125, 0.1328], ["As", 0.3754, 0.375, 0.1328], ["As", 0.1246, 0.625, 0.1328], ["As", 0.3754, 0.875, 0.1328], ["As", 0.6246, 0.125, 0.1328], ["As", 0.8754, 0.375, 0.1328], ["As", 0.6246, 0.625, 0.1328], ["As", 0.8754, 0.875, 0.1328], ["Al", 0.0026, 0.9947, 0.0864], ["Ga", 0.2532, 0.2468, 0.0899], ["Al", 0.0, 0.4986, 0.0897], ["Ga", 0.2443, 0.7567, 0.0874], ["Al", 0.5038, 0.9935, 0.0881], ["Ga", 0.7422, 0.2558, 0.0876], ["Al", 0.5043, 0.4959, 0.0854], ["Ga", 0.7506, 0.7469, 0.0865], ["As", 0.1187, 0.3624, 0.0467], ["As", 0.379, 0.1214, 0.0472], ["As", 0.1305, 0.8809, 0.0384], ["As", 0.3648, 0.6222, 0.0439], ["As", 0.6213, 0.3687, 0.0375], ["As", 0.8644, 0.1194, 0.0457], ["As", 0.6139, 0.8626, 0.037], ["As", 0.8795, 0.6203, 0.0445], ["Al", 0.9847, 0.2461, 0.0022], ["Ga", 0.2875, 0.9966, 0.9901], ["Al", 0.0087, 0.7364, 0.999], ["Ga", 0.2069, 0.5183, 0.0063], ["Al", 0.479, 0.2261, 0.9901], ["Ga", 0.7133, 0.028, 0.0018], ["Al", 0.4685, 0.7426, 0.9922], ["Ga", 0.7899, 0.4653, 0.9993], ["Sn", 0.1279, 0.0815, 0.8953], ["Sn", 0.0706, 0.0033, 0.7462], ["Sn", 0.9782, 0.6197, 0.6178], ["O", 0.5458, 0.6507, 0.7807], ["Sn", 0.9329, 0.9341, 0.6083], ["O", 0.6288, 0.3528, 0.8135], ["O", 0.2633, 0.6206, 0.7323], ["O", 0.9069, 0.3617, 0.9793], ["O", 0.9436, 0.6773, 0.8243], ["O", 0.1019, 0.4956, 0.4765], ["Zr", 0.3299, 0.9585, 0.8235], ["O", 0.2742, 0.3594, 0.7154], ["Sn", 0.1364, 0.3015, 0.6787], ["O", 0.4528, 0.2499, 0.5557], ["O", 0.8429, 0.861, 0.5622], ["O", 0.6877, 0.7831, 0.9062], ["O", 0.0154, 0.3747, 0.7157], ["Sn", 0.1138, 0.7024, 0.7121], ["O", 0.37, 0.7898, 0.5799], ["Sn", 0.0644, 0.8047, 0.8355], ["O", 0.3888, 0.2705, 0.802], ["O", 0.1136, 0.7428, 0.8937], ["O", 0.47, 0.6803, 0.6939], ["O", 0.9733, 0.4808, 0.9057], ["O", 0.0799, 0.3841, 0.6258], ["Sn", 0.7816, 0.9546, 0.5151], ["O", 0.4378, 0.548, 0.4856], ["O", 0.4354, 0.8558, 0.7763], ["O", 0.1889, 0.0944, 0.562], ["Sn", 0.2918, 0.2007, 0.7534], ["O", 0.5294, 0.5428, 0.8821], ["O", 0.6283, 0.0164, 0.4856], ["O", 0.7763, 0.7979, 0.4844], ["Sn", 0.805, 0.3871, 0.5351], ["Sn", 0.2271, 0.0174, 0.6198], ["O", 0.5814, 0.1582, 0.638], ["O", 0.3061, 0.0965, 0.8677], ["O", 0.4141, 0.1311, 0.717], ["O", 0.9023, 0.8965, 0.8621], ["O", 0.4512, 0.3436, 0.9532], ["O", 0.9881, 0.115, 0.7926], ["Zr", 0.1317, 0.5675, 0.9144], ["O", 0.2271, 0.7812, 0.8056], ["Sn", 0.3639, 0.691, 0.7789], ["O", 0.8933, 0.7667, 0.6378], ["O", 0.7765, 0.2833, 0.915], ["O", 0.1483, 0.9515, 0.8522], ["Zr", 0.9158, 0.5045, 0.8454], ["O", 0.9515, 0.6542, 0.7309], ["O", 0.5557, 0.8833, 0.646], ["O", 0.856, 0.5085, 0.6037], ["O", 0.753, 0.572, 0.7644], ["O", 0.6907, 0.2719, 0.4985], ["O", 0.4069, 0.8477, 0.4748], ["O", 0.0996, 0.9001, 0.6156], ["O", 0.5196, 0.629, 0.9573], ["Sn", 0.3751, 0.4969, 0.6885], ["O", 0.7997, 0.2198, 0.6708], ["O", 0.9251, 0.1118, 0.5954], ["O", 0.1359, 0.1673, 0.7221], ["Sn", 0.6877, 0.4907, 0.6186], ["Sn", 0.7176, 0.809, 0.6528], ["O", 0.1377, 0.5111, 0.8517], ["O", 0.7049, 0.1018, 0.8568], ["O", 0.6079, 0.142, 0.9751], ["O", 0.3297, 0.5368, 0.5529], ["Sn", 0.8609, 0.0516, 0.8314], ["O", 0.3704, 0.8481, 0.9692], ["Sn", 0.2221, 0.4873, 0.5989], ["Sn", 0.7114, 0.6515, 0.516], ["O", 0.3649, 0.1345, 0.9597], ["O", 0.3574, 0.3886, 0.8798], ["Zr", 0.6045, 0.9326, 0.7693], ["Sn", 0.4248, 0.7566, 0.6372], ["Sn", 0.9929, 0.2923, 0.7837], ["O", 0.3799, 0.5333, 0.81], ["O", 0.8634, 0.3848, 0.4697], ["O", 0.1036, 0.628, 0.9774], ["O", 0.9255, 0.0186, 0.7121], ["O", 0.5767, 0.7414, 0.5367], ["Sn", 0.58, 0.5173, 0.8211], ["Sn", 0.8322, 0.8673, 0.9181], ["Zr", 0.9477, 0.2929, 0.9139], ["Sn", 0.5788, 0.1578, 0.5237], ["O", 0.5108, 0.4656, 0.7249], ["O", 0.1003, 0.5971, 0.5765], ["Sn", 0.2763, 0.8187, 0.9147], ["O", 0.9562, 0.4665, 0.7847], ["O", 0.9567, 0.1168, 0.8816], ["Sn", 0.619, 0.6061, 0.7203], ["Sn", 0.2633, 0.4996, 0.496], ["O", 0.0255, 0.1774, 0.9556], ["Sn", 0.672, 0.1501, 0.9162], ["O", 0.8317, 0.2872, 0.7526], ["O", 0.7733, 0.5536, 0.9521], ["O", 0.1572, 0.1439, 0.4724], ["O", 0.7446, 0.5088, 0.6844], ["O", 0.1684, 0.3013, 0.7928], ["Sn", 0.7541, 0.1528, 0.6162], ["O", 0.3126, 0.3697, 0.6378], ["Sn", 0.3472, 0.2298, 0.9081], ["O", 0.6717, 0.5053, 0.5509], ["Sn", 0.061, 0.2369, 0.5841], ["O", 0.7825, 0.9729, 0.6401], ["Sn", 0.548, 0.2044, 0.8253], ["O", 0.7615, 0.0105, 0.9433], ["O", 0.1656, 0.2542, 0.8978], ["O", 0.6501, 0.6203, 0.4566], ["O", 0.0893, 0.5984, 0.6646], ["Sn", 0.8477, 0.7377, 0.7721], ["O", 0.9556, 0.3089, 0.5436], ["O", 0.2034, 0.3278, 0.5575], ["O", 0.6361, 0.6647, 0.6292], ["O", 0.3202, 0.6004, 0.6402], ["O", 0.3054, 0.6431, 0.9129], ["O", 0.2305, 0.039, 0.7768], ["O", 0.6297, 0.0196, 0.714], ["O", 0.6965, 0.0747, 0.5602], ["O", 0.2422, 0.4621, 0.9515], ["Sn", 0.8665, 0.4639, 0.7286], ["Sn", 0.408, 0.7087, 0.5262], ["Sn", 0.2847, 0.1968, 0.5225], ["O", 0.1925, 0.9658, 0.9386], ["O", 0.7233, 0.3147, 0.5898], ["O", 0.5205, 0.2019, 0.8873], ["O", 0.7227, 0.8332, 0.7972], ["O", 0.502, 0.0449, 0.8069], ["O", 0.3363, 0.9124, 0.6563], ["Sn", 0.4817, 0.0351, 0.6712], ["O", 0.9366, 0.3248, 0.8452], ["O", 0.7104, 0.7678, 0.7149], ["Sn", 0.4089, 0.5037, 0.9288], ["O", 0.9278, 0.0249, 0.4954], ["O", 0.8687, 0.5675, 0.5135], ["Sn", 0.4575, 0.2766, 0.6176], ["O", 0.14, 0.87, 0.7125], ["O", 0.384, 0.8552, 0.8699], ["Sn", 0.7928, 0.1271, 0.7221], ["O", 0.3081, 0.3274, 0.4787], ["O", 0.2544, 0.6865, 0.4931], ["O", 0.934, 0.8133, 0.9608], ["O", 0.7468, 0.0632, 0.7804], ["Sn", 0.665, 0.6143, 0.913], ["O", 0.3699, 0.1208, 0.6279], ["O", 0.4227, 0.0926, 0.4997], ["O", 0.1278, 0.1608, 0.6384], ["O", 0.5309, 0.4285, 0.6356], ["O", 0.7396, 0.554, 0.8546], ["Sn", 0.2651, 0.4094, 0.8275], ["O", 0.9819, 0.8729, 0.783]]}, "definitions": "The barrier for holes is the channel's valence edge less the insulator's, and that for electrons is the insulator's conduction edge less the channel's. By our own rule, the glass's valence edge passes over one filled level for every 20 anions, which in oxides usually puts it 0.2 to 0.7 eV under the highest, and with nitrogen can put it further. Its conduction edge passes over up to as many empty levels that are spread over fewer than ten atoms.", "notes_on_the_results": {"why_null": "Most of this design's stacks have no gap, so charge can cross their interfaces and pin the line-up. The mean barriers are left null, as are those of each stack with no gap."}, "run_times": ["r²SCAN and HSE06 on the channel's crystal in our DFT code (8 atoms): 41 s on 16 vCPUs (AMD EPYC).", "melt, quench and vibrations of the glass with PET-MAD, 6 runs (111 atoms): 1,731 to 2,697 s each on 4 vCPUs (AMD EPYC).", "r²SCAN relaxation of the glass in our DFT code, 6 runs (111 atoms): 116 to 517 s each on 16 vCPUs (AMD EPYC, Intel Xeon).", "levels of the glass in our DFT code, once with HSE06 and twice with dielectric-dependent PBE0, 6 runs (111 atoms): 345 to 764 s each on 16 vCPUs (AMD EPYC, Intel Xeon).", "melt and quench of the insulator on the channel with PET-MAD, 10 runs (238 atoms): 561 to 1,138 s each on 16 vCPUs (AMD EPYC, Intel Xeon).", "r²SCAN relaxation of the stack in our DFT code, 10 runs (238 atoms): 282 to 430 s each on 16 vCPUs (AMD EPYC, Intel Xeon)."]}